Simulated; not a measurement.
{"subject": "Diffusion of one Ni adatom on TiN(111), with a full layer of NH in the places of the next N", "series": ["Adatoms on TiN(111), with a full layer of NH in the places of the next N, in which the adatom changes"], "substrate": "The cell has Ti₄₈H₁₂N₄₈O₁₂ and one adatom, in 10.35 × 10.35 Å at 120°, and is 25.9 Å high. The slab was cut from the bulk crystal, with 7 atomic layers, of which 4 are Ti. The lowest 3 are held at the bulk's places. A held layer of O covers its back. Its lattice constants are r²SCAN+rVV10's. The full, ordered layer is an idealised ending. The clean slab was relaxed in each semilocal method, also from one random shake, which found nothing lower by over 0.02 eV.", "method": {"r²SCAN+rVV10": "Plane-wave PAW in the DFT code, with a cutoff of 570 eV (the middle of a smooth one), 3 × 3 k-points centred on Γ, Gaussian smearing of 0.15 eV extrapolated to zero, and a dipole correction. Spin is collinear, with a free moment. Each site and saddle is converged to 0.03 eV/Å on DFT's own forces, and each saddle's DFT curvature along its path is negative or nearly zero, unless a doubt says otherwise. Forces had an SCF tolerance of 1e-6 eV an atom, which is looser than the default. Each energy had the default, and the program's search for lower electronic states.", "rev-vdW-DF2": "Converged in the same way in the same cell, with a cutoff of 510 eV. Its points began at r²SCAN+rVV10's, and it had no search of its own for other sites or paths.", "RPBE": "Converged in the same way in the same cell, with a cutoff of 510 eV. Its points began at r²SCAN+rVV10's, and it had no search of its own for other sites or paths.", "search": "The learned potential PET-MAD-S v1.6.0, corrected to this case's 20 r²SCAN+rVV10 points, proposed the structures. From 6 unlike places it found 2 sites and traced 1 path between sites. Exchange with the surface's atoms isn't covered. Every energy here is DFT's, but which sites a saddle joins, and the stability of each point in other directions, rest on that corrected potential. Two uncorrected potentials also relaxed starts on and between the surface's caps, and gave no new low site.", "left_out": "The energies have no zero-point or thermal part, and no spin–orbit coupling. The cell is neutral, and the surface has no defects but those named."}, "known_errors": ["Against 87 measured barriers on flat faces, mostly of metals, r²SCAN+rVV10's median error is 26% (0.08 eV), more often too high than too low, which misses our mark of 20%. Between cases that share an adatom or a substrate and differ by over 0.1 eV, it has the right order in 169 of 186 pairs, with a mean error of 47% of the mean difference. The measurements have errors too, and those of different laboratories sometimes differ severalfold. Only 9 of them aren't on metals (Ge(001), Si(001), TiO2(110), graphene), and there the median error is 31% (0.09 eV), or 26% in PBEsol.", "Against 26 measured adsorption energies of metal atoms, nearly all on metals, r²SCAN+rVV10's median error is 26% (0.53 eV; always guessing the measured median gives 15%), and it binds too strongly in 21. That misses our mark of 10%.", "A harder search from other starts, begun on another potential, was made for 19 random cases of this sort (4 slower ones, on the less symmetric faces above all, had not ended, and may do worse). It changed 1 of 18 barriers by over 0.03 eV (+0.12 eV), and 3 more had a value in only one of the searches. Rearranged structures are only met by chance, and it met one over 0.1 eV below the usual search's lowest in 4 of those cases. In one its lowest site was 0.1 eV (3%) lower.", "Thicker or wider slabs of this sort weren't tried with an adatom."], "meanings": "An adsorption energy is from the clean slab and the free atom, and is negative where the atom binds. A barrier for hopping is the highest saddle on the lowest route that was found from the adatom's lowest site to a copy of it, less that site's energy. A structure counts as rearranged, and not as a site, if an atom of the slab has left its place, or if the adatom lies over 2 Å below where it would touch the slab from above (by covalent radii). Hydrogen isn't counted in that height, and at a site the hydrogens may have turned, and one may have left its atom, by up to 4.2 Å.", "doubts": ["Some of these results are doubtful; see the notes after them."], "energies_eV": {"barrier for hopping, in the easiest direction": {"r²SCAN+rVV10": 1.127, "rev-vdW-DF2": 1.209, "RPBE": 1.076}, "adsorption energy": {"r²SCAN+rVV10": -2.965, "rev-vdW-DF2": -3.298, "RPBE": -2.317}, "adsorption energy in a structure with a surface bond to H opened": {"r²SCAN+rVV10": -2.914, "rev-vdW-DF2": -2.897, "RPBE": -2.072}}, "agreement_between_methods": ["The barrier for hopping spans 0.133 eV among these 3 methods, or 12% of their mean size.", "The adsorption energy spans 0.981 eV among these 3 methods, or 34% of their mean size.", "The adsorption energy in a structure with a surface bond to H opened spans 0.842 eV among these 3 methods, or 32% of their mean size.", "They agree on the sign of each energy that more than one of them gives."], "rates_per_second": {"about": "At 25, 100, 250 and 400 °C, for crossing one copy of that saddle from the site that its barrier counts from, by transition-state theory with no tunnelling or recrossing. The prefactors haven't been checked against measurements, and an error of 0.1 eV in a barrier changes a rate 49-fold at 25 °C and 5.6-fold at 400 °C.", "hopping, in the easiest direction": {"prefactor": "6.2e12, 7.8e12, 1.1e13, 1.4e13 (assumed to be kT/h, so these rates may be tenfold off or more)", "r²SCAN+rVV10": "5.5e-7, 4.7e-3, 1.5e2, 5.1e4", "rev-vdW-DF2": "2.3e-8, 3.6e-4, 2.5e1, 1.2e4", "RPBE": "4.0e-6, 2.3e-2, 4.7e2, 1.2e5", "fastest_over_slowest": "1.8e2, 63, 19, 9.9"}}, "routes_in_r²SCAN+rVV10": {"barrier for hopping, in the easiest direction": "Routes of this height span the whole plane. On the corrected potential one of them has 1 move, of 3.0 Å, and advances by (0.0, -3.0) Å. At its highest saddle it is mostly the surface's atoms that move."}, "sites_and_saddles_in_r²SCAN+rVV10": {"lowest site": {"nearest_neighbours_A": "1 N at 1.87, 2 N at 1.88, 3 H at 2.37, 3 Ti at 2.43", "height_over_the_clean_slab's_outermost_atom_A": -0.4, "most_displaced_atom_of_the_slab": "H, by 0.61 Å", "adatom's_Bader_charge_e": 0.43, "adatom's_Hirshfeld_moment_muB": 0.0, "change_in_the_work_function_eV": 0.03, "atoms_around_the_adatom_A": "Ni 0.00 0.00 0.00; N 0.90 -1.56 -0.50; N -1.81 0.00 -0.50; N 0.90 1.56 -0.50; H -2.34 0.00 0.37; H 1.17 -2.02 0.37; H 1.17 2.02 0.37; Ti 1.78 0.00 -1.65; Ti -0.89 -1.54 -1.65; Ti -0.89 1.54 -1.65; N 0.00 0.00 -2.90; H -1.75 -3.02 0.41; H -1.75 3.03 0.41; H 3.50 0.00 0.41; N -1.74 -3.01 -0.60; N -1.74 3.01 -0.60; N 3.48 0.00 -0.60; Ti -3.44 0.00 -1.72; Ti 1.72 -2.98 -1.72; Ti 1.72 2.99 -1.72; N -2.58 -1.50 -2.92; N -0.01 -2.98 -2.92; N -2.58 1.50 -2.91; N 2.59 -1.48 -2.91; N -0.01 2.98 -2.91; N 2.59 1.48 -2.91"}, "saddle of the hop": {"energy_over_the_lowest_site_eV": 1.127, "nearest_neighbours_A": "1 N at 1.98, 2 N at 2.01, 1 Ti at 2.26", "height_over_the_clean_slab's_outermost_atom_A": 0.06, "most_displaced_atom_of_the_slab": "H, by 0.63 Å", "adatom's_Bader_charge_e": 0.62, "adatom's_Hirshfeld_moment_muB": 0.93, "cell's_moment_muB": 1.02, "change_in_the_work_function_eV": -0.06, "adatom's_rough_share_of_the_motion_along_the_path": 0.14, "atoms_around_the_adatom_A": "Ni 0.00 0.00 0.00; N -0.87 -1.50 -0.95; N -0.90 1.52 -0.97; N 1.76 -0.02 -0.97; Ti 0.00 0.00 -2.26; H -1.20 1.97 -0.11; H 2.31 -0.05 -0.11; H -1.18 -2.04 -0.14; H -3.40 0.00 -0.06; H 1.70 -2.94 -0.06; H 1.71 2.96 -0.06; N 1.72 2.99 -1.07; N -3.46 0.00 -1.08; N 1.73 -3.00 -1.08; Ti 0.00 2.99 -2.14; Ti 2.59 1.49 -2.14; Ti -2.60 1.49 -2.16; Ti 2.59 -1.50 -2.16; Ti -2.60 -1.50 -2.16; Ti 0.00 -3.00 -2.16; N 0.85 1.48 -3.37; N -1.72 0.00 -3.38; N 0.86 -1.49 -3.38"}, "structure with a surface bond to H opened": {"found": "Apart from the search, by a relaxation that began with the atom inside such a bond. Here one N–H bond has gone from 1.01 to 3.39 Å, with that H 1.54 Å from the adatom. Any other method relaxed this structure.", "nearest_neighbours_A": "1 H at 1.54, 1 N at 1.93, 2 N at 2.06, 2 H at 2.32, 2 Ti at 2.72, 1 Ti at 2.90", "height_over_the_clean_slab's_outermost_atom_A": 0.09, "most_displaced_atom_of_the_slab": "H, by 2.73 Å, with its neighbours 1 Ni at 1.54 Å", "adatom's_Hirshfeld_moment_muB": 1.47, "atoms_around_the_adatom_A": "Ni 0.00 0.00 0.00; H -0.38 0.66 1.33; N 0.79 -1.36 -1.12; N -1.77 0.13 -1.03; N 0.77 1.60 -1.03; H 0.96 2.11 -0.17; H -2.30 0.22 -0.17; Ti -0.93 -1.37 -2.15; Ti 1.66 0.12 -2.15; Ti -0.95 1.65 -2.19; H -1.81 -2.85 -0.09; H 3.37 0.14 -0.09; N -0.08 0.15 -3.39; H -1.77 3.07 -0.08; N -1.82 -2.86 -1.10; N 3.39 0.15 -1.10; N -1.80 3.13 -1.10; Ti 1.61 -2.78 -2.08; Ti -3.55 0.13 -2.22; Ti 1.66 3.14 -2.22"}}, "clean_surface": {"work_function_eV": {"r²SCAN+rVV10": 2.51, "rev-vdW-DF2": 2.86, "RPBE": 2.53}, "top_layer's_d_band_centre_from_the_Fermi_level_eV": {"r²SCAN+rVV10": {"Ti": 1.07}}}, "free_atom": {"moment_muB": {"r²SCAN+rVV10": 2.0, "rev-vdW-DF2": 2.0, "RPBE": 2.0}}, "notes_on_the_results": {"doubts": ["The search's lowest site opens no bond of the surface's caps. A separate start, with the atom inside one of the surface's bonds to H, ended with one N–H bond open, 0.05 eV higher in r²SCAN+rVV10. That is only a local minimum, and other such structures, which can be far lower, weren't sought.", "For the free atom, the program warned in rev-vdW-DF2 that it couldn't confirm the electronic state as the lowest."]}, "run_times": ["r²SCAN+rVV10 relaxation of a clean slab (120 atoms): 717 s on 16 vCPUs (AMD EPYC).", "search for sites and paths on the learned potential PET-MAD-S v1.6.0 (121 atoms): 184 s on 8 vCPUs (Intel Xeon).", "r²SCAN+rVV10 single points that steer the search in the DFT code, 3 runs (121 atoms): 224 to 1,316 s each on 16 vCPUs (AMD EPYC, AMD EPYC 9755, Intel Xeon 6975P-C).", "search for sites and paths on the learned potential PET-MAD-S v1.6.0, corrected to the DFT points so far, 2 runs (121 atoms): 416 to 641 s each on 8 vCPUs (AMD EPYC).", "r²SCAN+rVV10 points that settle a minimum, and its search for lower states, in the DFT code (121 atoms): 1,624 s on 16 vCPUs (Intel Xeon).", "r²SCAN+rVV10 points that settle a saddle, and its search for lower states, in the DFT code (121 atoms): 7,175 s on 32 vCPUs (Intel Xeon).", "search for sites between the caps, on the learned potential PET-MAD-S v1.6.0 (121 atoms): 70 s on 16 vCPUs (AMD EPYC).", "search for sites between the caps, on the learned potential PET-OMAD-S v1.0.0 (121 atoms): 94 s on 16 vCPUs (AMD EPYC).", "r²SCAN+rVV10 single point of a clean slab, with the search for lower states, in the DFT code (120 atoms): 526 s on 16 vCPUs (AMD EPYC).", "r²SCAN+rVV10 states of a free atom in the DFT code (1 atoms): 123 s on 8 vCPUs (AMD EPYC).", "r²SCAN+rVV10 points that settle a minimum, and its search for lower states, in the DFT code, 2 runs (121 atoms): 88 to 165 s each on one H100.", "rev-vdW-DF2 relaxation of a clean slab, 2 runs (120 atoms): 29 to 290 s each on 16 vCPUs (AMD EPYC).", "rev-vdW-DF2 points that settle a minimum, and its search for lower states, in the DFT code (121 atoms): 93 s on one H100.", "RPBE relaxation of a clean slab, 2 runs (120 atoms): 26 to 281 s each on 16 vCPUs (AMD EPYC).", "RPBE points that settle a minimum, and its search for lower states, in the DFT code (121 atoms): 70 s on one H100.", "rev-vdW-DF2 single point of a clean slab, with the search for lower states, in the DFT code (120 atoms): 359 s on 16 vCPUs (AMD EPYC).", "rev-vdW-DF2 states of a free atom in the DFT code (1 atoms): 324 s on 8 vCPUs (AMD EPYC).", "rev-vdW-DF2 points that settle a minimum, and its search for lower states, in the DFT code (121 atoms): 939 s on 16 vCPUs (AMD EPYC).", "rev-vdW-DF2 points that settle a saddle, and its search for lower states, in the DFT code (121 atoms): 561 s on 16 vCPUs (AMD EPYC).", "RPBE single point of a clean slab, with the search for lower states, in the DFT code (120 atoms): 257 s on 16 vCPUs (AMD EPYC).", "RPBE states of a free atom in the DFT code (1 atoms): 23 s on 8 vCPUs (AMD EPYC).", "RPBE points that settle a minimum, and its search for lower states, in the DFT code (121 atoms): 629 s on 16 vCPUs (AMD EPYC).", "RPBE points that settle a saddle, and its search for lower states, in the DFT code (121 atoms): 813 s on 16 vCPUs (AMD EPYC)."]}